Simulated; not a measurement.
{"series": "On fluorides and fluorinated surfaces, AlCl₂(CH₃) hands one Cl to a metal atom, and leaves with one of the surface's halogen atoms", "what_changes": "the surface", "about": "These values are gathered from the members' own records, and the series may have further members that aren't given here. A pair of members is compared in the methods that have both. The methods disagree on it if two put it in opposite orders, each by more than any stated margin, and it's otherwise too close to tell if one is within that margin. Signs are counted likewise. A percentage is null where the mean size is within the margin. Agreement between methods doesn't show that they're right.", "quantities": [{"quantity": "the barrier from the lowest earlier minimum on the surface to the saddle, in eV", "methods_and_checks": [{"for": ["GaF₃(01-12) at its fivefold site", "HfF₄(100)", "InF₃(01-12)", "LaF₃(0001)", "LiF(100)", "MgF₂(110)", "ScF₃(100) at its fivefold site", "SnF₄(001)", "ZnF₂(110)", "amorphous AlOF", "amorphous Al₂O₃ with 7.2 F per nm²", "amorphous HfF₄", "amorphous HfO₂ with 6.7 F per nm²", "fluorinated monoclinic HfO₂(-111), with 18.3 F per nm²", "fluorinated monoclinic ZrO₂(-111), with 18.0 F per nm²", "fluorinated rutile SnO₂(110), with 9.3 F per nm²", "fluorinated wurtzite ZnO(10-10), with 11.9 F per nm²", "fluorinated α-Al₂O₃(0001), with 10.2 F per nm²", "fluorinated α-Al₂O₃(0001), with 15.3 F per nm²", "fluorinated β-Ga₂O₃(010), with 11.6 F per nm²", "α-AlF₃(01-12) at its fivefold site", "α-AlF₃(01-12) at its sixfold site", "α-AlF₃(01-12) with one added AlF₃ unit", "β-ZrF₄(-111)", "β-ZrF₄(100)"], "about": "A model of a step in thermal atomic layer etching. Materials and reagents are varied systematically, so this pair needn't be a known or workable etch. A star marks what is bound to the surface. Each gas is the one written molecule, though some would condense or form dimers, as those of Al and Ga do strongly. Plane-wave PAW DFT on slabs in the DFT code, with no zero-point terms. A learned potential proposed the structures, r²SCAN+rVV10 converged them, and any other method is a single point on those. This sort missed our check against the temperatures at which chlorosilanes begin to exchange Cl for F on fluoride powders, which tests only an order. Over 14 cases, the path's highest point over the free reagent in r²SCAN+rVV10 put 16 of 22 like pairs (73%) in the measured order, where the mark was 75% and chance gives 50%. No other reagent or sort of surface was tested. Si(CH₃)₄, which doesn't react, lay above SiCl₄ on 5 of the 5 fluorides that have both values, where the mark was 5 of 6. No single step's measured barrier was found. RPBE has no dispersion term, so can put a state that dispersion binds, as it does a large adsorbed molecule, far too high. The methods' agreement is therefore also counted without it. On bare oxides alone, it found a lower one in 4 of 7. "}, {"for": ["amorphous SiO₂ with 4.1 F per nm²", "α-cristobalite SiO₂(101) with 4.9 F per nm²", "β-Si₃N₄(0001) with 6.0 F and 6.0 NH per nm²"], "about": "A model of a step in thermal atomic layer etching. Materials and reagents are varied systematically, so this pair needn't be a known or workable etch. A star marks what is bound to the surface. Each gas is the one written molecule, though some would condense or form dimers, as those of Al and Ga do strongly. Plane-wave PAW DFT on slabs in the DFT code, with no zero-point terms. A learned potential proposed the structures, r²SCAN+rVV10 converged them, and any other method is a single point on those. This sort missed our check against the temperatures at which chlorosilanes begin to exchange Cl for F on fluoride powders, which tests only an order. Over 14 cases, the path's highest point over the free reagent in r²SCAN+rVV10 put 16 of 22 like pairs (73%) in the measured order, where the mark was 75% and chance gives 50%. No other reagent or sort of surface was tested. Si(CH₃)₄, which doesn't react, lay above SiCl₄ on 5 of the 5 fluorides that have both values, where the mark was 5 of 6. No single step's measured barrier was found. RPBE has no dispersion term, so can put a state that dispersion binds, as it does a large adsorbed molecule, far too high. The methods' agreement is therefore also counted without it. A value “on a cluster” is a hybrid's on the slab, corrected to the named method on a cluster that is cut from it, and so isn't independent of that hybrid's. On bare oxides alone, it found a lower one in 4 of 7. "}], "members": [{"member": "GaF₃(01-12) at its fivefold site", "note": "F* + AlCl₂(CH₃) → Cl* + AlFCl(CH₃). Al goes to a terminal F that isn't bonded to that Ga atom. The Al–F bond is already made at the path's start, and its forming may have a barrier. In r²SCAN+rVV10 this path's own products lie 0.9 eV above the saddle. In r²SCAN+rVV10 another proposed path, which the kept run didn't follow, has a saddle 0.2 eV lower. Once the gas had left, the ligand moved to another atom. Its own record lists a doubt. Its saddle is very loose, or another motion's. ", "r²SCAN+rVV10": 1.14, "HSE06-D3(BJ)": 1.05, "rev-vdW-DF2": 0.93, "RPBE": 0.67, "ωB97M-V": 1.02}, {"member": "HfF₄(100)", "note": "F* + AlCl₂(CH₃) → Cl* + AlFCl(CH₃). Al goes to a terminal F of the same Hf atom. In r²SCAN+rVV10 this path's own products lie 1.5 eV above the saddle. Its own record lists a doubt.", "r²SCAN+rVV10": 0.29, "HSE06-D3(BJ)": 0.29, "rev-vdW-DF2": 0.25, "RPBE": 0.28, "ωB97M-V": 0.26}, {"member": "InF₃(01-12)", "note": "F* + AlCl₂(CH₃) → Cl* + AlFCl(CH₃). Al goes to a bridging F that isn't bonded to that In atom. A path with no barrier was found. "}, {"member": "LaF₃(0001)", "note": "F* + AlCl₂(CH₃) → Cl* + AlFCl(CH₃). Al goes to a bridging F that isn't bonded to that La atom. The Al–F bond is already made at the path's start, and its forming may have a barrier. In r²SCAN+rVV10 this path's own products lie 1.0 eV above the saddle. In r²SCAN+rVV10 another proposed path, which wasn't followed, has a saddle 0.4 eV lower. Its own record lists a doubt.", "r²SCAN+rVV10": 0.85, "HSE06-D3(BJ)": 0.88, "rev-vdW-DF2": 0.86, "RPBE": 1.0, "ωB97M-V": 0.83}, {"member": "LiF(100)", "note": "F* + AlCl₂(CH₃) → Cl* + AlFCl(CH₃). Al goes to a bridging F of the same Li atom. The Al–F bond is already made at the path's start, and its forming may have a barrier. In r²SCAN+rVV10 this path's own products lie 0.8 eV above the saddle. In r²SCAN+rVV10 another proposed path, which wasn't followed, has a saddle 0.9 eV lower. Its own record lists a doubt.", "r²SCAN+rVV10": 0.97, "HSE06-D3(BJ)": 0.92, "rev-vdW-DF2": 0.95, "RPBE": 1.05, "ωB97M-V": 0.94}, {"member": "MgF₂(110)", "note": "F* + AlCl₂(CH₃) → Cl* + AlFCl(CH₃). Al goes to a bridging F that isn't bonded to that Mg atom. Once the gas had left, the ligand moved to another atom. The path rises with no saddle."}, {"member": "ScF₃(100) at its fivefold site", "note": "F* + AlCl₂(CH₃) → Cl* + AlFCl(CH₃). Al goes to a terminal F that isn't bonded to that Sc atom. The path rises with no saddle."}, {"member": "SnF₄(001)", "note": "F* + AlCl₂(CH₃) → Cl* + AlFCl(CH₃). Al goes to a terminal F of the same Sn atom. The path starts after a move of one of the surface's F, whose barrier is unknown. In r²SCAN+rVV10 this path's own products lie 0.5 eV above the saddle. Its own record lists a doubt.", "r²SCAN+rVV10": 0.3, "HSE06-D3(BJ)": 0.34, "rev-vdW-DF2": 0.37, "RPBE": 0.62, "ωB97M-V": 0.27}, {"member": "ZnF₂(110)", "note": "F* + AlCl₂(CH₃) → Cl* + AlFCl(CH₃). Al goes to a bridging F that isn't bonded to that Zn atom. The path rises with no saddle."}, {"member": "amorphous AlOF", "note": "F* + AlCl₂(CH₃) → Cl* + AlFCl(CH₃). Al goes to a bridging F of the same Al atom. In r²SCAN+rVV10 this path's own products lie 0.5 eV above the saddle. No path was converged up to one of its minima, so a higher saddle may lie there. In r²SCAN+rVV10 another proposed path, which wasn't followed, has a saddle 0.9 eV lower. Its starting surface lies 0.2 eV above its lowest form. Its own record lists a doubt. It counts from the gas bound at another site.", "r²SCAN+rVV10": 1.87, "HSE06-D3(BJ)": 1.87, "rev-vdW-DF2": 2.02, "RPBE": 2.75, "ωB97M-V": 1.85}, {"member": "amorphous Al₂O₃ with 7.2 F per nm²", "note": "F* + AlCl₂(CH₃) → Cl* + AlFCl(CH₃). Al goes to a terminal F of the same Al atom. The Al–F bond is already made at the path's start, and its forming may have a barrier. The path starts after a move of one of the surface's F, whose barrier is unknown. In r²SCAN+rVV10 this path's own products lie 1.3 eV above the saddle. It's on the prepared surface, which can rebuild to a lower form. Its own record lists a doubt.", "r²SCAN+rVV10": 0.64, "HSE06-D3(BJ)": 0.7, "rev-vdW-DF2": 0.57, "RPBE": 0.66, "ωB97M-V": 0.62}, {"member": "amorphous HfF₄", "note": "F* + AlCl₂(CH₃) → Cl* + AlFCl(CH₃). Al goes to a terminal F of the same Hf atom. The Al–F bond is already made at the path's start, and its forming may have a barrier. In r²SCAN+rVV10 this path's own products lie 1.8 eV above the saddle. Its path's highest saddle is another motion's."}, {"member": "amorphous HfO₂ with 6.7 F per nm²", "note": "F* + AlCl₂(CH₃) → Cl* + AlFCl(CH₃). Al goes to a terminal F of the same Hf atom. The Al–F bond is already made at the path's start, and its forming may have a barrier. In r²SCAN+rVV10 this path's own products lie 1.7 eV above the saddle. No path was converged up to one of its minima, so a higher saddle may lie there. The whole face can rebuild to a lower form. Its starting surface lies 0.2 eV above its lowest form. Its own record lists a doubt. It counts from the gas bound at another site.", "r²SCAN+rVV10": 0.64, "HSE06-D3(BJ)": 0.82, "rev-vdW-DF2": 0.66, "RPBE": 0.67, "ωB97M-V": 0.68}, {"member": "amorphous SiO₂ with 4.1 F per nm²", "note": "F* + AlCl₂(CH₃) → Cl* + AlFCl(CH₃). Al goes to a terminal F of the same Si atom. The Al–F bond is already made at the path's start, and its forming may have a barrier. In r²SCAN+rVV10 this path's own products lie 0.2 eV above the saddle. It's on the prepared surface, which can rebuild to a lower form. Its own record lists a doubt.", "r²SCAN+rVV10": 1.02, "CCSD(T) on a cluster": 1.13, "HSE06-D3(BJ)": 1.05, "rev-vdW-DF2": 0.95, "RPBE": 0.86, "ωB97M-V": 1.06}, {"member": "fluorinated monoclinic HfO₂(-111), with 18.3 F per nm²", "note": "No reliable value was found."}, {"member": "fluorinated monoclinic ZrO₂(-111), with 18.0 F per nm²", "note": "F* + AlCl₂(CH₃) → Cl* + AlFCl(CH₃). Al goes to a bridging F that isn't bonded to that Zr atom. The Al–F bond is already made at the path's start, and its forming may have a barrier. The path starts after a move of one of the surface's F, whose barrier is unknown. In r²SCAN+rVV10 this path's own products lie 1.1 eV above the saddle. It's on the prepared surface, which can rebuild to a lower form. Its own record lists a doubt. It counts from the gas bound at another site.", "r²SCAN+rVV10": 0.5, "HSE06-D3(BJ)": 0.57, "rev-vdW-DF2": 0.46, "RPBE": 0.26, "ωB97M-V": 0.54}, {"member": "fluorinated rutile SnO₂(110), with 9.3 F per nm²", "note": "F* + AlCl₂(CH₃) → Cl* + AlFCl(CH₃). Al goes to a terminal F that isn't bonded to that Sn atom. In r²SCAN+rVV10 this path's own products lie 2.5 eV above the saddle. Its path ends far above the lowest product."}, {"member": "fluorinated wurtzite ZnO(10-10), with 11.9 F per nm²", "note": "F* + AlCl₂(CH₃) → Cl* + AlFCl(CH₃). Al goes to a bridging F of the same Zn atom. The Al–F bond is already made at the path's start, and its forming may have a barrier. In r²SCAN+rVV10 this path's own products lie 1.2 eV above the saddle. It's on the prepared surface, which can rebuild to a lower form.", "r²SCAN+rVV10": 0.03, "HSE06-D3(BJ)": 0.07, "rev-vdW-DF2": 0.06, "RPBE": 0.18, "ωB97M-V": 0.01}, {"member": "fluorinated α-Al₂O₃(0001), with 10.2 F per nm²", "note": "F* + AlCl₂(CH₃) → Cl* + AlFCl(CH₃). Al goes to a terminal F of the same Al atom. The Al–F bond is already made at the path's start, and its forming may have a barrier. In r²SCAN+rVV10 this path's own products lie 1.5 eV above the saddle. It's on the prepared surface, which can rebuild to a lower form. Its own record lists a doubt.", "r²SCAN+rVV10": 0.17, "HSE06-D3(BJ)": 0.21, "rev-vdW-DF2": 0.2, "RPBE": 0.31, "ωB97M-V": 0.14}, {"member": "fluorinated α-Al₂O₃(0001), with 15.3 F per nm²", "note": "F* + AlCl₂(CH₃) → Cl* + AlFCl(CH₃). Al goes to a bridging F of the same Al atom. The path also pulls the metal atom from its site. In r²SCAN+rVV10 this path's own products lie 1.6 eV above the saddle. Its path ends far above the lowest product."}, {"member": "fluorinated β-Ga₂O₃(010), with 11.6 F per nm²", "note": "F* + AlCl₂(CH₃) → Cl* + AlFCl(CH₃). Al goes to a bridging F that isn't bonded to that Ga atom. In r²SCAN+rVV10 this path's own products lie 1.3 eV above the saddle. No path was converged up to one of its minima, so a higher saddle may lie there. It's on the prepared surface, which can rebuild to a lower form. Its own record lists a doubt.", "r²SCAN+rVV10": 0.71, "HSE06-D3(BJ)": 0.72, "rev-vdW-DF2": 0.78, "RPBE": 1.04, "ωB97M-V": 0.75}, {"member": "α-AlF₃(01-12) at its fivefold site", "note": "F* + AlCl₂(CH₃) → Cl* + AlFCl(CH₃). Al goes to a terminal F that isn't bonded to that Al atom. Once the gas had left, the ligand moved to another atom. The path rises with no saddle."}, {"member": "α-AlF₃(01-12) at its sixfold site", "note": "No reliable value was found."}, {"member": "α-AlF₃(01-12) with one added AlF₃ unit", "note": "No reliable value was found."}, {"member": "α-cristobalite SiO₂(101) with 4.9 F per nm²", "note": "F* + AlCl₂(CH₃) → Cl* + AlFCl(CH₃). Al goes to a terminal F of the same Si atom. The Al–F bond is already made at the path's start, and its forming may have a barrier. In r²SCAN+rVV10 this path's own products lie 0.1 eV above the saddle.", "r²SCAN+rVV10": 0.86, "CCSD(T) on a cluster": 0.98, "HSE06-D3(BJ)": 0.89, "rev-vdW-DF2": 0.82, "RPBE": 1.0, "ωB97M-V": 0.89}, {"member": "β-Si₃N₄(0001) with 6.0 F and 6.0 NH per nm²", "note": "F* + AlCl₂(CH₃) → Cl* + AlFCl(CH₃). Al goes to a terminal F of the same Si atom. The Al–F bond is already made at the path's start, and its forming may have a barrier. Its own record lists a doubt.", "r²SCAN+rVV10": 1.51, "CCSD(T) on a cluster": 1.64, "HSE06-D3(BJ)": 1.54, "rev-vdW-DF2": 1.39, "RPBE": 1.59, "ωB97M-V": 1.54}, {"member": "β-ZrF₄(-111)", "note": "F* + AlCl₂(CH₃) → Cl* + AlFCl(CH₃). Al goes to a terminal F of the same Zr atom. The Al–F bond is already made at the path's start, and its forming may have a barrier. In r²SCAN+rVV10 this path's own products lie 1.1 eV above the saddle. No path was converged up to one of its minima, so a higher saddle may lie there. Its own record lists a doubt.", "r²SCAN+rVV10": 0.64, "HSE06-D3(BJ)": 0.62, "rev-vdW-DF2": 0.58, "RPBE": 0.29, "ωB97M-V": 0.64}, {"member": "β-ZrF₄(100)", "note": "No reliable value was found."}], "agreement": {"margin": 0.03, "all methods but RPBE and CCSD(T) on a cluster": {"on_each_member's_sign": {"agree": 15, "disagree": 0, "too_close_to_tell": 1}, "on_each_pair's_order": {"agree": 109, "disagree": 3, "too_close_to_tell": 8}}, "all methods": {"on_each_member's_sign": {"agree": 15, "disagree": 0, "too_close_to_tell": 1}, "on_each_pair's_order": {"agree": 90, "disagree": 16, "too_close_to_tell": 14}}, "HSE06-D3(BJ) against r²SCAN+rVV10": {"on_each_member's_sign": {"agree": 15, "disagree": 0, "too_close_to_tell": 1}, "on_each_pair's_order": {"agree": 111, "disagree": 1, "too_close_to_tell": 8}, "mean_difference": 0.025, "mean_absolute_difference_as_percent_of_the_mean_size": 5.9, "mean_absolute_difference_in_changes_between_members_as_percent_of_their_mean_size": 11.0}, "rev-vdW-DF2 against r²SCAN+rVV10": {"on_each_member's_sign": {"agree": 15, "disagree": 0, "too_close_to_tell": 1}, "on_each_pair's_order": {"agree": 112, "disagree": 0, "too_close_to_tell": 8}, "mean_difference": -0.0181, "mean_absolute_difference_as_percent_of_the_mean_size": 8.6, "mean_absolute_difference_in_changes_between_members_as_percent_of_their_mean_size": 17.3}, "ωB97M-V against r²SCAN+rVV10": {"on_each_member's_sign": {"agree": 15, "disagree": 0, "too_close_to_tell": 1}, "on_each_pair's_order": {"agree": 114, "disagree": 1, "too_close_to_tell": 5}, "mean_difference": -0.00625, "mean_absolute_difference_as_percent_of_the_mean_size": 4.4, "mean_absolute_difference_in_changes_between_members_as_percent_of_their_mean_size": 8.2}, "RPBE against r²SCAN+rVV10": {"on_each_member's_sign": {"agree": 15, "disagree": 0, "too_close_to_tell": 1}, "on_each_pair's_order": {"agree": 93, "disagree": 14, "too_close_to_tell": 13}, "mean_difference": 0.0681, "mean_absolute_difference_as_percent_of_the_mean_size": 29.2, "mean_absolute_difference_in_changes_between_members_as_percent_of_their_mean_size": 60.8}, "CCSD(T) on a cluster against r²SCAN+rVV10": {"on_each_member's_sign": {"agree": 3, "disagree": 0}, "on_each_pair's_order": {"agree": 3, "disagree": 0}, "mean_difference": 0.12, "mean_absolute_difference_as_percent_of_the_mean_size": 10.6, "mean_absolute_difference_in_changes_between_members_as_percent_of_their_mean_size": 3.1}}}, {"quantity": "the largest rise on the whole way from the reactants to the products, any desorption included, in eV", "methods_and_checks": [{"for": ["GaF₃(01-12) at its fivefold site", "HfF₄(100)", "InF₃(01-12)", "LaF₃(0001)", "LiF(100)", "MgF₂(110)", "ScF₃(100) at its fivefold site", "SnF₄(001)", "ZnF₂(110)", "amorphous AlOF", "amorphous Al₂O₃ with 7.2 F per nm²", "amorphous HfF₄", "amorphous HfO₂ with 6.7 F per nm²", "fluorinated monoclinic HfO₂(-111), with 18.3 F per nm²", "fluorinated monoclinic ZrO₂(-111), with 18.0 F per nm²", "fluorinated rutile SnO₂(110), with 9.3 F per nm²", "fluorinated wurtzite ZnO(10-10), with 11.9 F per nm²", "fluorinated α-Al₂O₃(0001), with 10.2 F per nm²", "fluorinated α-Al₂O₃(0001), with 15.3 F per nm²", "fluorinated β-Ga₂O₃(010), with 11.6 F per nm²", "α-AlF₃(01-12) at its fivefold site", "α-AlF₃(01-12) at its sixfold site", "α-AlF₃(01-12) with one added AlF₃ unit", "β-ZrF₄(-111)", "β-ZrF₄(100)"], "about": "A model of a step in thermal atomic layer etching. Materials and reagents are varied systematically, so this pair needn't be a known or workable etch. A star marks what is bound to the surface. Each gas is the one written molecule, though some would condense or form dimers, as those of Al and Ga do strongly. Plane-wave PAW DFT on slabs in the DFT code, with no zero-point terms. A learned potential proposed the structures, r²SCAN+rVV10 converged them, and any other method is a single point on those. This sort missed our check against the temperatures at which chlorosilanes begin to exchange Cl for F on fluoride powders, which tests only an order. Over 14 cases, the path's highest point over the free reagent in r²SCAN+rVV10 put 16 of 22 like pairs (73%) in the measured order, where the mark was 75% and chance gives 50%. No other reagent or sort of surface was tested. Si(CH₃)₄, which doesn't react, lay above SiCl₄ on 5 of the 5 fluorides that have both values, where the mark was 5 of 6. No single step's measured barrier was found. RPBE has no dispersion term, so can put a state that dispersion binds, as it does a large adsorbed molecule, far too high. The methods' agreement is therefore also counted without it. On bare oxides alone, it found a lower one in 4 of 7. "}, {"for": ["amorphous SiO₂ with 4.1 F per nm²", "α-cristobalite SiO₂(101) with 4.9 F per nm²", "β-Si₃N₄(0001) with 6.0 F and 6.0 NH per nm²"], "about": "A model of a step in thermal atomic layer etching. Materials and reagents are varied systematically, so this pair needn't be a known or workable etch. A star marks what is bound to the surface. Each gas is the one written molecule, though some would condense or form dimers, as those of Al and Ga do strongly. Plane-wave PAW DFT on slabs in the DFT code, with no zero-point terms. A learned potential proposed the structures, r²SCAN+rVV10 converged them, and any other method is a single point on those. This sort missed our check against the temperatures at which chlorosilanes begin to exchange Cl for F on fluoride powders, which tests only an order. Over 14 cases, the path's highest point over the free reagent in r²SCAN+rVV10 put 16 of 22 like pairs (73%) in the measured order, where the mark was 75% and chance gives 50%. No other reagent or sort of surface was tested. Si(CH₃)₄, which doesn't react, lay above SiCl₄ on 5 of the 5 fluorides that have both values, where the mark was 5 of 6. No single step's measured barrier was found. RPBE has no dispersion term, so can put a state that dispersion binds, as it does a large adsorbed molecule, far too high. The methods' agreement is therefore also counted without it. A value “on a cluster” is a hybrid's on the slab, corrected to the named method on a cluster that is cut from it, and so isn't independent of that hybrid's. On bare oxides alone, it found a lower one in 4 of 7. "}]}, {"quantity": "the saddle's energy from the gas, in eV", "methods_and_checks": [{"for": ["GaF₃(01-12) at its fivefold site", "HfF₄(100)", "InF₃(01-12)", "LaF₃(0001)", "LiF(100)", "MgF₂(110)", "ScF₃(100) at its fivefold site", "SnF₄(001)", "ZnF₂(110)", "amorphous AlOF", "amorphous Al₂O₃ with 7.2 F per nm²", "amorphous HfF₄", "amorphous HfO₂ with 6.7 F per nm²", "fluorinated monoclinic HfO₂(-111), with 18.3 F per nm²", "fluorinated monoclinic ZrO₂(-111), with 18.0 F per nm²", "fluorinated rutile SnO₂(110), with 9.3 F per nm²", "fluorinated wurtzite ZnO(10-10), with 11.9 F per nm²", "fluorinated α-Al₂O₃(0001), with 10.2 F per nm²", "fluorinated α-Al₂O₃(0001), with 15.3 F per nm²", "fluorinated β-Ga₂O₃(010), with 11.6 F per nm²", "α-AlF₃(01-12) at its fivefold site", "α-AlF₃(01-12) at its sixfold site", "α-AlF₃(01-12) with one added AlF₃ unit", "β-ZrF₄(-111)", "β-ZrF₄(100)"], "about": "A model of a step in thermal atomic layer etching. Materials and reagents are varied systematically, so this pair needn't be a known or workable etch. A star marks what is bound to the surface. Each gas is the one written molecule, though some would condense or form dimers, as those of Al and Ga do strongly. Plane-wave PAW DFT on slabs in the DFT code, with no zero-point terms. A learned potential proposed the structures, r²SCAN+rVV10 converged them, and any other method is a single point on those. This sort missed our check against the temperatures at which chlorosilanes begin to exchange Cl for F on fluoride powders, which tests only an order. Over 14 cases, the path's highest point over the free reagent in r²SCAN+rVV10 put 16 of 22 like pairs (73%) in the measured order, where the mark was 75% and chance gives 50%. No other reagent or sort of surface was tested. Si(CH₃)₄, which doesn't react, lay above SiCl₄ on 5 of the 5 fluorides that have both values, where the mark was 5 of 6. No single step's measured barrier was found. RPBE has no dispersion term, so can put a state that dispersion binds, as it does a large adsorbed molecule, far too high. The methods' agreement is therefore also counted without it. On bare oxides alone, it found a lower one in 4 of 7. "}, {"for": ["amorphous SiO₂ with 4.1 F per nm²", "α-cristobalite SiO₂(101) with 4.9 F per nm²", "β-Si₃N₄(0001) with 6.0 F and 6.0 NH per nm²"], "about": "A model of a step in thermal atomic layer etching. Materials and reagents are varied systematically, so this pair needn't be a known or workable etch. A star marks what is bound to the surface. Each gas is the one written molecule, though some would condense or form dimers, as those of Al and Ga do strongly. Plane-wave PAW DFT on slabs in the DFT code, with no zero-point terms. A learned potential proposed the structures, r²SCAN+rVV10 converged them, and any other method is a single point on those. This sort missed our check against the temperatures at which chlorosilanes begin to exchange Cl for F on fluoride powders, which tests only an order. Over 14 cases, the path's highest point over the free reagent in r²SCAN+rVV10 put 16 of 22 like pairs (73%) in the measured order, where the mark was 75% and chance gives 50%. No other reagent or sort of surface was tested. Si(CH₃)₄, which doesn't react, lay above SiCl₄ on 5 of the 5 fluorides that have both values, where the mark was 5 of 6. No single step's measured barrier was found. RPBE has no dispersion term, so can put a state that dispersion binds, as it does a large adsorbed molecule, far too high. The methods' agreement is therefore also counted without it. A value “on a cluster” is a hybrid's on the slab, corrected to the named method on a cluster that is cut from it, and so isn't independent of that hybrid's. On bare oxides alone, it found a lower one in 4 of 7. "}]}, {"quantity": "the adsorption energy, in eV", "methods_and_checks": [{"for": ["GaF₃(01-12) at its fivefold site", "HfF₄(100)", "InF₃(01-12)", "LaF₃(0001)", "LiF(100)", "MgF₂(110)", "ScF₃(100) at its fivefold site", "SnF₄(001)", "ZnF₂(110)", "amorphous AlOF", "amorphous Al₂O₃ with 7.2 F per nm²", "amorphous HfF₄", "amorphous HfO₂ with 6.7 F per nm²", "fluorinated monoclinic HfO₂(-111), with 18.3 F per nm²", "fluorinated monoclinic ZrO₂(-111), with 18.0 F per nm²", "fluorinated rutile SnO₂(110), with 9.3 F per nm²", "fluorinated wurtzite ZnO(10-10), with 11.9 F per nm²", "fluorinated α-Al₂O₃(0001), with 10.2 F per nm²", "fluorinated α-Al₂O₃(0001), with 15.3 F per nm²", "fluorinated β-Ga₂O₃(010), with 11.6 F per nm²", "α-AlF₃(01-12) at its fivefold site", "α-AlF₃(01-12) at its sixfold site", "α-AlF₃(01-12) with one added AlF₃ unit", "β-ZrF₄(-111)", "β-ZrF₄(100)"], "about": "A model of a step in thermal atomic layer etching. Materials and reagents are varied systematically, so this pair needn't be a known or workable etch. A star marks what is bound to the surface. Each gas is the one written molecule, though some would condense or form dimers, as those of Al and Ga do strongly. Plane-wave PAW DFT on slabs in the DFT code, with no zero-point terms. A learned potential proposed the structures, r²SCAN+rVV10 converged them, and any other method is a single point on those. This sort missed our check against the temperatures at which chlorosilanes begin to exchange Cl for F on fluoride powders, which tests only an order. Over 14 cases, the path's highest point over the free reagent in r²SCAN+rVV10 put 16 of 22 like pairs (73%) in the measured order, where the mark was 75% and chance gives 50%. No other reagent or sort of surface was tested. Si(CH₃)₄, which doesn't react, lay above SiCl₄ on 5 of the 5 fluorides that have both values, where the mark was 5 of 6. No single step's measured barrier was found. RPBE has no dispersion term, so can put a state that dispersion binds, as it does a large adsorbed molecule, far too high. The methods' agreement is therefore also counted without it. On bare oxides alone, it found a lower one in 4 of 7. "}, {"for": ["amorphous SiO₂ with 4.1 F per nm²", "α-cristobalite SiO₂(101) with 4.9 F per nm²", "β-Si₃N₄(0001) with 6.0 F and 6.0 NH per nm²"], "about": "A model of a step in thermal atomic layer etching. Materials and reagents are varied systematically, so this pair needn't be a known or workable etch. A star marks what is bound to the surface. Each gas is the one written molecule, though some would condense or form dimers, as those of Al and Ga do strongly. Plane-wave PAW DFT on slabs in the DFT code, with no zero-point terms. A learned potential proposed the structures, r²SCAN+rVV10 converged them, and any other method is a single point on those. This sort missed our check against the temperatures at which chlorosilanes begin to exchange Cl for F on fluoride powders, which tests only an order. Over 14 cases, the path's highest point over the free reagent in r²SCAN+rVV10 put 16 of 22 like pairs (73%) in the measured order, where the mark was 75% and chance gives 50%. No other reagent or sort of surface was tested. Si(CH₃)₄, which doesn't react, lay above SiCl₄ on 5 of the 5 fluorides that have both values, where the mark was 5 of 6. No single step's measured barrier was found. RPBE has no dispersion term, so can put a state that dispersion binds, as it does a large adsorbed molecule, far too high. The methods' agreement is therefore also counted without it. A value “on a cluster” is a hybrid's on the slab, corrected to the named method on a cluster that is cut from it, and so isn't independent of that hybrid's. On bare oxides alone, it found a lower one in 4 of 7. "}], "members": [{"member": "GaF₃(01-12) at its fivefold site", "note": "F* + AlCl₂(CH₃) → Cl* + AlFCl(CH₃). The gas is bound as an adduct, by its Al to the surface's F. Once the gas had left, the ligand moved to another atom. Its own record lists a doubt.", "r²SCAN+rVV10": -2.51, "HSE06-D3(BJ)": -2.28, "rev-vdW-DF2": -2.04, "RPBE": -0.78, "ωB97M-V": -2.38}, {"member": "HfF₄(100)", "note": "F* + AlCl₂(CH₃) → Cl* + AlFCl(CH₃). The gas is bound as an adduct, by its Al to the surface's F. A ligand has all but passed to the surface. Its own record lists a doubt.", "r²SCAN+rVV10": -1.9, "HSE06-D3(BJ)": -1.72, "rev-vdW-DF2": -1.41, "RPBE": -0.03, "ωB97M-V": -1.88}, {"member": "InF₃(01-12)", "note": "F* + AlCl₂(CH₃) → Cl* + AlFCl(CH₃). The gas is bound as an adduct, by its Al to the surface's F. Its own record lists a doubt.", "r²SCAN+rVV10": -2.46, "HSE06-D3(BJ)": -2.33, "rev-vdW-DF2": -2.19, "RPBE": -1.06, "ωB97M-V": -2.34}, {"member": "LaF₃(0001)", "note": "F* + AlCl₂(CH₃) → Cl* + AlFCl(CH₃). The gas is bound as an adduct, by its Al to the surface's F. Its own record lists a doubt.", "r²SCAN+rVV10": -2.23, "HSE06-D3(BJ)": -2.32, "rev-vdW-DF2": -1.91, "RPBE": -0.97, "ωB97M-V": -2.22}, {"member": "LiF(100)", "note": "F* + AlCl₂(CH₃) → Cl* + AlFCl(CH₃). The gas is bound as an adduct, by its Al to the surface's F. Its own record lists a doubt.", "r²SCAN+rVV10": -1.67, "HSE06-D3(BJ)": -1.89, "rev-vdW-DF2": -1.41, "RPBE": -0.73, "ωB97M-V": -1.61}, {"member": "MgF₂(110)", "note": "F* + AlCl₂(CH₃) → Cl* + AlFCl(CH₃). The gas is bound as an adduct, by its Al to the surface's F. Once the gas had left, the ligand moved to another atom. Its own record lists a doubt.", "r²SCAN+rVV10": -2.34, "HSE06-D3(BJ)": -2.31, "rev-vdW-DF2": -1.93, "RPBE": -0.8, "ωB97M-V": -2.3}, {"member": "ScF₃(100) at its fivefold site", "note": "F* + AlCl₂(CH₃) → Cl* + AlFCl(CH₃). The gas is bound as an adduct, by its Al to the surface's F.", "r²SCAN+rVV10": -3.01, "HSE06-D3(BJ)": -2.83, "rev-vdW-DF2": -2.47, "RPBE": -1.26, "ωB97M-V": -3.03}, {"member": "SnF₄(001)", "note": "F* + AlCl₂(CH₃) → Cl* + AlFCl(CH₃). The gas is bound as an adduct, by its Al to the surface's F. Its own record lists a doubt.", "r²SCAN+rVV10": -1.32, "HSE06-D3(BJ)": -1.15, "rev-vdW-DF2": -1.41, "RPBE": -0.81, "ωB97M-V": -1.25}, {"member": "ZnF₂(110)", "note": "F* + AlCl₂(CH₃) → Cl* + AlFCl(CH₃). The gas is bound as an adduct, by its Al to the surface's F.", "r²SCAN+rVV10": -2.77, "HSE06-D3(BJ)": -2.59, "rev-vdW-DF2": -2.32, "RPBE": -1.0, "ωB97M-V": -2.69}, {"member": "amorphous AlOF", "note": "F* + AlCl₂(CH₃) → Cl* + AlFCl(CH₃). The gas is bound as an adduct, by its Al to the surface's F. Its starting surface lies 0.2 eV above its lowest form. Its own record lists a doubt.", "r²SCAN+rVV10": -2.25, "HSE06-D3(BJ)": -2.24, "rev-vdW-DF2": -2.03, "RPBE": -1.25, "ωB97M-V": -2.22}, {"member": "amorphous Al₂O₃ with 7.2 F per nm²", "note": "F* + AlCl₂(CH₃) → Cl* + AlFCl(CH₃). The gas is bound as an adduct, by its Al to the surface's F. It's on the prepared surface, which can rebuild to a lower form. Its own record lists a doubt.", "r²SCAN+rVV10": -1.95, "HSE06-D3(BJ)": -2.0, "rev-vdW-DF2": -1.66, "RPBE": -0.87, "ωB97M-V": -1.92}, {"member": "amorphous HfF₄", "note": "F* + AlCl₂(CH₃) → Cl* + AlFCl(CH₃). The gas is bound as an adduct, by its Al to the surface's F. A ligand has all but passed to the surface. Its own record lists a doubt.", "r²SCAN+rVV10": -1.87, "HSE06-D3(BJ)": -1.85, "rev-vdW-DF2": -1.56, "RPBE": -0.68, "ωB97M-V": -1.86}, {"member": "amorphous HfO₂ with 6.7 F per nm²", "note": "F* + AlCl₂(CH₃) → Cl* + AlFCl(CH₃). The gas is bound as an adduct, by its Al to the surface's F. The whole face can rebuild to a lower form. Its starting surface lies 0.2 eV above its lowest form. Its own record lists a doubt.", "r²SCAN+rVV10": -2.36, "HSE06-D3(BJ)": -2.44, "rev-vdW-DF2": -1.99, "RPBE": -0.92, "ωB97M-V": -2.35}, {"member": "amorphous SiO₂ with 4.1 F per nm²", "note": "F* + AlCl₂(CH₃) → Cl* + AlFCl(CH₃). The gas is bound as an adduct, by its Al to the surface's F. It's on the prepared surface, which can rebuild to a lower form. Its own record lists a doubt.", "r²SCAN+rVV10": -0.86, "CCSD(T) on a cluster": -0.82, "HSE06-D3(BJ)": -0.9, "rev-vdW-DF2": -0.69, "RPBE": 0.08, "ωB97M-V": -0.87}, {"member": "fluorinated monoclinic HfO₂(-111), with 18.3 F per nm²", "note": "F* + AlCl₂(CH₃) → Cl* + AlFCl(CH₃). The gas is bound as an adduct, by its Al to the surface's F. It's on the prepared surface, which can rebuild to a lower form. Its own record lists a doubt.", "r²SCAN+rVV10": -1.42, "HSE06-D3(BJ)": -1.54, "rev-vdW-DF2": -1.1, "RPBE": 0.05, "ωB97M-V": -1.44}, {"member": "fluorinated monoclinic ZrO₂(-111), with 18.0 F per nm²", "note": "F* + AlCl₂(CH₃) → Cl* + AlFCl(CH₃). The gas is bound as an adduct, by its Al to the surface's F. It's on the prepared surface, which can rebuild to a lower form. Its own record lists a doubt.", "r²SCAN+rVV10": -1.42, "HSE06-D3(BJ)": -1.58, "rev-vdW-DF2": -1.14, "RPBE": -0.03, "ωB97M-V": -1.45}, {"member": "fluorinated rutile SnO₂(110), with 9.3 F per nm²", "note": "F* + AlCl₂(CH₃) → Cl* + AlFCl(CH₃). The gas is bound as an adduct, by its Al to the surface's F. Its own record lists a doubt.", "r²SCAN+rVV10": -1.39, "HSE06-D3(BJ)": -1.37, "rev-vdW-DF2": -1.16, "RPBE": -0.13}, {"member": "fluorinated wurtzite ZnO(10-10), with 11.9 F per nm²", "note": "F* + AlCl₂(CH₃) → Cl* + AlFCl(CH₃). The gas is bound as an adduct, by its Al to the surface's F. It's on the prepared surface, which can rebuild to a lower form.", "r²SCAN+rVV10": -2.03, "HSE06-D3(BJ)": -1.95, "rev-vdW-DF2": -1.66, "RPBE": -0.6, "ωB97M-V": -1.96}, {"member": "fluorinated α-Al₂O₃(0001), with 10.2 F per nm²", "note": "F* + AlCl₂(CH₃) → Cl* + AlFCl(CH₃). The gas is bound as an adduct, by its Al to the surface's F. It's on the prepared surface, which can rebuild to a lower form. Its own record lists a doubt.", "r²SCAN+rVV10": -1.67, "HSE06-D3(BJ)": -1.69, "rev-vdW-DF2": -1.44, "RPBE": -0.66, "ωB97M-V": -1.65}, {"member": "fluorinated α-Al₂O₃(0001), with 15.3 F per nm²", "note": "F* + AlCl₂(CH₃) → Cl* + AlFCl(CH₃). Its own record lists a doubt.", "r²SCAN+rVV10": -0.4, "HSE06-D3(BJ)": -0.51, "rev-vdW-DF2": -0.33, "RPBE": 0.24, "ωB97M-V": -0.42}, {"member": "fluorinated β-Ga₂O₃(010), with 11.6 F per nm²", "note": "F* + AlCl₂(CH₃) → Cl* + AlFCl(CH₃). The gas is bound as an adduct, by its Al to the surface's F. It's on the prepared surface, which can rebuild to a lower form. Its own record lists a doubt.", "r²SCAN+rVV10": -2.62, "HSE06-D3(BJ)": -2.54, "rev-vdW-DF2": -2.24, "RPBE": -1.13, "ωB97M-V": -2.55}, {"member": "α-AlF₃(01-12) at its fivefold site", "note": "No reliable value was found."}, {"member": "α-AlF₃(01-12) at its sixfold site", "note": "F* + AlCl₂(CH₃) → Cl* + AlFCl(CH₃). The gas is bound as an adduct, by its Al to the surface's F. A ligand has all but passed to the surface. Its own record lists a doubt.", "r²SCAN+rVV10": -2.92, "HSE06-D3(BJ)": -2.73, "rev-vdW-DF2": -2.43, "RPBE": -1.11, "ωB97M-V": -2.83}, {"member": "α-AlF₃(01-12) with one added AlF₃ unit", "note": "F* + AlCl₂(CH₃) → Cl* + AlFCl(CH₃). The gas is bound as an adduct, by its Al to the surface's F. Its own record lists a doubt.", "r²SCAN+rVV10": -2.81, "HSE06-D3(BJ)": -2.66, "rev-vdW-DF2": -2.32, "RPBE": -1.02, "ωB97M-V": -2.73}, {"member": "α-cristobalite SiO₂(101) with 4.9 F per nm²", "note": "F* + AlCl₂(CH₃) → Cl* + AlFCl(CH₃). The gas is bound as an adduct, by its Al to the surface's F.", "r²SCAN+rVV10": -0.68, "CCSD(T) on a cluster": -0.64, "HSE06-D3(BJ)": -0.69, "rev-vdW-DF2": -0.52, "RPBE": 0.08, "ωB97M-V": -0.68}, {"member": "β-Si₃N₄(0001) with 6.0 F and 6.0 NH per nm²", "note": "F* + AlCl₂(CH₃) → Cl* + AlFCl(CH₃). The gas is bound as an adduct, by its Al to the surface's F. Its own record lists a doubt.", "r²SCAN+rVV10": -0.94, "CCSD(T) on a cluster": -0.94, "HSE06-D3(BJ)": -0.99, "rev-vdW-DF2": -0.76, "RPBE": 0.01, "ωB97M-V": -0.95}, {"member": "β-ZrF₄(-111)", "note": "F* + AlCl₂(CH₃) → Cl* + AlFCl(CH₃). The gas is bound as an adduct, by its Al to the surface's F. Its own record lists a doubt.", "r²SCAN+rVV10": -1.7, "HSE06-D3(BJ)": -1.62, "rev-vdW-DF2": -1.31, "RPBE": -0.09, "ωB97M-V": -1.64}, {"member": "β-ZrF₄(100)", "note": "F* + AlCl₂(CH₃) → Cl* + AlFCl(CH₃). The gas is bound as an adduct, by its Al to the surface's F. A ligand has all but passed to the surface. Its own record lists a doubt.", "r²SCAN+rVV10": -1.84, "HSE06-D3(BJ)": -1.65, "rev-vdW-DF2": -1.36, "RPBE": 0.03, "ωB97M-V": -1.77}], "agreement": {"margin": 0.03, "all methods but RPBE and CCSD(T) on a cluster": {"on_each_member's_sign": {"agree": 27, "disagree": 0}, "on_each_pair's_order": {"agree": 314, "disagree": 19, "too_close_to_tell": 18}}, "all methods": {"on_each_member's_sign": {"agree": 19, "disagree": 4, "too_close_to_tell": 4}, "on_each_pair's_order": {"agree": 279, "disagree": 50, "too_close_to_tell": 22}}, "HSE06-D3(BJ) against r²SCAN+rVV10": {"on_each_member's_sign": {"agree": 27, "disagree": 0}, "on_each_pair's_order": {"agree": 326, "disagree": 9, "too_close_to_tell": 16}, "mean_difference": 0.0359, "mean_absolute_difference_as_percent_of_the_mean_size": 5.6, "mean_absolute_difference_in_changes_between_members_as_percent_of_their_mean_size": 17.8}, "rev-vdW-DF2 against r²SCAN+rVV10": {"on_each_member's_sign": {"agree": 27, "disagree": 0}, "on_each_pair's_order": {"agree": 322, "disagree": 10, "too_close_to_tell": 19}, "mean_difference": 0.317, "mean_absolute_difference_as_percent_of_the_mean_size": 17.0, "mean_absolute_difference_in_changes_between_members_as_percent_of_their_mean_size": 20.4}, "ωB97M-V against r²SCAN+rVV10": {"on_each_member's_sign": {"agree": 26, "disagree": 0}, "on_each_pair's_order": {"agree": 315, "disagree": 0, "too_close_to_tell": 10}, "mean_difference": 0.0369, "mean_absolute_difference_as_percent_of_the_mean_size": 2.4, "mean_absolute_difference_in_changes_between_members_as_percent_of_their_mean_size": 6.4}, "RPBE against r²SCAN+rVV10": {"on_each_member's_sign": {"agree": 19, "disagree": 4, "too_close_to_tell": 4}, "on_each_pair's_order": {"agree": 282, "disagree": 45, "too_close_to_tell": 24}, "mean_difference": 1.33, "mean_absolute_difference_as_percent_of_the_mean_size": 69.9, "mean_absolute_difference_in_changes_between_members_as_percent_of_their_mean_size": 56.1}, "CCSD(T) on a cluster against r²SCAN+rVV10": {"on_each_member's_sign": {"agree": 3, "disagree": 0}, "on_each_pair's_order": {"agree": 3, "disagree": 0}, "mean_difference": 0.0267, "mean_absolute_difference_as_percent_of_the_mean_size": 3.2, "mean_absolute_difference_in_changes_between_members_as_percent_of_their_mean_size": 15.4}}}, {"quantity": "the reaction energy, in eV", "methods_and_checks": [{"for": ["GaF₃(01-12) at its fivefold site", "HfF₄(100)", "InF₃(01-12)", "LaF₃(0001)", "LiF(100)", "MgF₂(110)", "ScF₃(100) at its fivefold site", "SnF₄(001)", "ZnF₂(110)", "amorphous AlOF", "amorphous Al₂O₃ with 7.2 F per nm²", "amorphous HfF₄", "amorphous HfO₂ with 6.7 F per nm²", "fluorinated monoclinic HfO₂(-111), with 18.3 F per nm²", "fluorinated monoclinic ZrO₂(-111), with 18.0 F per nm²", "fluorinated rutile SnO₂(110), with 9.3 F per nm²", "fluorinated wurtzite ZnO(10-10), with 11.9 F per nm²", "fluorinated α-Al₂O₃(0001), with 10.2 F per nm²", "fluorinated α-Al₂O₃(0001), with 15.3 F per nm²", "fluorinated β-Ga₂O₃(010), with 11.6 F per nm²", "α-AlF₃(01-12) at its fivefold site", "α-AlF₃(01-12) at its sixfold site", "α-AlF₃(01-12) with one added AlF₃ unit", "β-ZrF₄(-111)", "β-ZrF₄(100)"], "about": "A model of a step in thermal atomic layer etching. Materials and reagents are varied systematically, so this pair needn't be a known or workable etch. A star marks what is bound to the surface. Each gas is the one written molecule, though some would condense or form dimers, as those of Al and Ga do strongly. Plane-wave PAW DFT on slabs in the DFT code, with no zero-point terms. A learned potential proposed the structures, r²SCAN+rVV10 converged them, and any other method is a single point on those. This sort missed our check against the temperatures at which chlorosilanes begin to exchange Cl for F on fluoride powders, which tests only an order. Over 14 cases, the path's highest point over the free reagent in r²SCAN+rVV10 put 16 of 22 like pairs (73%) in the measured order, where the mark was 75% and chance gives 50%. No other reagent or sort of surface was tested. Si(CH₃)₄, which doesn't react, lay above SiCl₄ on 5 of the 5 fluorides that have both values, where the mark was 5 of 6. No single step's measured barrier was found. RPBE has no dispersion term, so can put a state that dispersion binds, as it does a large adsorbed molecule, far too high. The methods' agreement is therefore also counted without it. On bare oxides alone, it found a lower one in 4 of 7. "}, {"for": ["amorphous SiO₂ with 4.1 F per nm²", "α-cristobalite SiO₂(101) with 4.9 F per nm²", "β-Si₃N₄(0001) with 6.0 F and 6.0 NH per nm²"], "about": "A model of a step in thermal atomic layer etching. Materials and reagents are varied systematically, so this pair needn't be a known or workable etch. A star marks what is bound to the surface. Each gas is the one written molecule, though some would condense or form dimers, as those of Al and Ga do strongly. Plane-wave PAW DFT on slabs in the DFT code, with no zero-point terms. A learned potential proposed the structures, r²SCAN+rVV10 converged them, and any other method is a single point on those. This sort missed our check against the temperatures at which chlorosilanes begin to exchange Cl for F on fluoride powders, which tests only an order. Over 14 cases, the path's highest point over the free reagent in r²SCAN+rVV10 put 16 of 22 like pairs (73%) in the measured order, where the mark was 75% and chance gives 50%. No other reagent or sort of surface was tested. Si(CH₃)₄, which doesn't react, lay above SiCl₄ on 5 of the 5 fluorides that have both values, where the mark was 5 of 6. No single step's measured barrier was found. RPBE has no dispersion term, so can put a state that dispersion binds, as it does a large adsorbed molecule, far too high. The methods' agreement is therefore also counted without it. A value “on a cluster” is a hybrid's on the slab, corrected to the named method on a cluster that is cut from it, and so isn't independent of that hybrid's. On bare oxides alone, it found a lower one in 4 of 7. "}], "members": [{"member": "GaF₃(01-12) at its fivefold site", "note": "F* + AlCl₂(CH₃) → Cl* + AlFCl(CH₃). Once the gas had left, the ligand moved to another atom. A first search with the ligand held on the reacting atom put it 0.2 eV higher in r²SCAN+rVV10. Its own record lists a doubt.", "r²SCAN+rVV10": -0.45, "HSE06-D3(BJ)": -0.48, "rev-vdW-DF2": -0.5, "RPBE": -0.35, "ωB97M-V": -0.5}, {"member": "HfF₄(100)", "note": "F* + AlCl₂(CH₃) → Cl* + AlFCl(CH₃). Its own record lists a doubt.", "r²SCAN+rVV10": 0.0, "HSE06-D3(BJ)": -0.02, "rev-vdW-DF2": -0.01, "RPBE": 0.13, "ωB97M-V": -0.01}, {"member": "InF₃(01-12)", "note": "F* + AlCl₂(CH₃) → Cl* + AlFCl(CH₃). Its own record lists a doubt.", "r²SCAN+rVV10": -0.56, "HSE06-D3(BJ)": -0.61, "rev-vdW-DF2": -0.61, "RPBE": -0.44, "ωB97M-V": -0.57}, {"member": "LaF₃(0001)", "note": "F* + AlCl₂(CH₃) → Cl* + AlFCl(CH₃). The surface after is in the lowest form that was found with the ligand on that atom, and not the path's own. Its own record lists a doubt.", "r²SCAN+rVV10": -0.39, "rev-vdW-DF2": -0.36, "RPBE": -0.16, "HSE06-D3(BJ)": -0.47, "ωB97M-V": -0.46}, {"member": "LiF(100)", "note": "F* + AlCl₂(CH₃) → Cl* + AlFCl(CH₃). Its own record lists a doubt.", "r²SCAN+rVV10": 0.05, "HSE06-D3(BJ)": -0.07, "rev-vdW-DF2": 0.1, "RPBE": 0.22, "ωB97M-V": 0.02}, {"member": "MgF₂(110)", "note": "F* + AlCl₂(CH₃) → Cl* + AlFCl(CH₃). Once the gas had left, the ligand moved to another atom. A first search with the ligand held on the reacting atom put it 0.5 eV higher in r²SCAN+rVV10. Its own record lists a doubt.", "r²SCAN+rVV10": 0.11, "HSE06-D3(BJ)": 0.06, "rev-vdW-DF2": 0.16, "RPBE": 0.3, "ωB97M-V": 0.08}, {"member": "ScF₃(100) at its fivefold site", "note": "F* + AlCl₂(CH₃) → Cl* + AlFCl(CH₃).", "r²SCAN+rVV10": -0.2, "HSE06-D3(BJ)": -0.12, "rev-vdW-DF2": -0.13, "RPBE": 0.1, "ωB97M-V": -0.25}, {"member": "SnF₄(001)", "note": "F* + AlCl₂(CH₃) → Cl* + AlFCl(CH₃). Its own record lists a doubt.", "r²SCAN+rVV10": -0.54, "HSE06-D3(BJ)": -0.6, "rev-vdW-DF2": -0.59, "RPBE": -0.43, "ωB97M-V": -0.6}, {"member": "ZnF₂(110)", "note": "F* + AlCl₂(CH₃) → Cl* + AlFCl(CH₃).", "r²SCAN+rVV10": -0.49, "HSE06-D3(BJ)": -0.46, "rev-vdW-DF2": -0.55, "RPBE": -0.31, "ωB97M-V": -0.53}, {"member": "amorphous AlOF", "note": "F* + AlCl₂(CH₃) → Cl* + AlFCl(CH₃). The surfaces before and after are each in the lowest form that was found with the ligand on that atom, and not the path's own. In that form, 1 of the surface's own O has changed site. That state's energy includes this, on which the methods can differ much. Any moves count from a rebuilt surface, 0.21 eV below the prepared one in r²SCAN+rVV10, in which the Al atom has 4 F and 2 O as neighbours. An O and an F have also traded sites about 5 Å from that atom, which gives 0.05 eV of that gain. Its own record lists a doubt.", "r²SCAN+rVV10": 0.04, "rev-vdW-DF2": 0.07, "RPBE": 0.17, "HSE06-D3(BJ)": 0.01, "ωB97M-V": 0.04}, {"member": "amorphous Al₂O₃ with 7.2 F per nm²", "note": "F* + AlCl₂(CH₃) → Cl* + AlFCl(CH₃). It's on the prepared surface, which can rebuild to a lower form. Its own record lists a doubt.", "r²SCAN+rVV10": -0.01, "HSE06-D3(BJ)": -0.04, "rev-vdW-DF2": -0.02, "RPBE": 0.06, "ωB97M-V": -0.03}, {"member": "amorphous HfF₄", "note": "F* + AlCl₂(CH₃) → Cl* + AlFCl(CH₃). Its own record lists a doubt.", "r²SCAN+rVV10": -0.06, "HSE06-D3(BJ)": -0.07, "rev-vdW-DF2": -0.05, "RPBE": 0.1, "ωB97M-V": -0.06}, {"member": "amorphous HfO₂ with 6.7 F per nm²", "note": "F* + AlCl₂(CH₃) → Cl* + AlFCl(CH₃). The whole face can rebuild to a lower form. The surfaces before and after are each in the lowest form that was found with the ligand on that atom, and not the path's own. Any moves count from a rebuilt surface, 0.21 eV below the prepared one in r²SCAN+rVV10, in which the Hf atom has 5 F and 1 O as neighbours. An O and an F beside that atom have traded sites. Its own record lists a doubt.", "r²SCAN+rVV10": -0.04, "rev-vdW-DF2": -0.08, "RPBE": 0.04, "HSE06-D3(BJ)": -0.13, "ωB97M-V": -0.06}, {"member": "amorphous SiO₂ with 4.1 F per nm²", "note": "F* + AlCl₂(CH₃) → Cl* + AlFCl(CH₃). It's on the prepared surface, which can rebuild to a lower form. Its own record lists a doubt.", "r²SCAN+rVV10": 0.33, "CCSD(T) on a cluster": 0.34, "HSE06-D3(BJ)": 0.3, "rev-vdW-DF2": 0.26, "RPBE": 0.29, "ωB97M-V": 0.3}, {"member": "fluorinated monoclinic HfO₂(-111), with 18.3 F per nm²", "note": "F* + AlCl₂(CH₃) → Cl* + AlFCl(CH₃). It's on the prepared surface, which can rebuild to a lower form. The surface after is in the lowest form that was found with the ligand on that atom, and not the path's own. Its own record lists a doubt.", "r²SCAN+rVV10": 0.19, "rev-vdW-DF2": 0.15, "RPBE": 0.33, "HSE06-D3(BJ)": 0.11, "ωB97M-V": 0.14}, {"member": "fluorinated monoclinic ZrO₂(-111), with 18.0 F per nm²", "note": "F* + AlCl₂(CH₃) → Cl* + AlFCl(CH₃). It's on the prepared surface, which can rebuild to a lower form. Its own record lists a doubt.", "r²SCAN+rVV10": 0.16, "HSE06-D3(BJ)": 0.11, "rev-vdW-DF2": 0.14, "RPBE": 0.32, "ωB97M-V": 0.16}, {"member": "fluorinated rutile SnO₂(110), with 9.3 F per nm²", "note": "F* + AlCl₂(CH₃) → Cl* + AlFCl(CH₃). The surface after is in the lowest form that was found with the ligand on that atom, and not the path's own. Its own record lists a doubt.", "r²SCAN+rVV10": -0.46, "rev-vdW-DF2": -0.51, "RPBE": -0.31, "HSE06-D3(BJ)": -0.55, "ωB97M-V": -0.53}, {"member": "fluorinated wurtzite ZnO(10-10), with 11.9 F per nm²", "note": "F* + AlCl₂(CH₃) → Cl* + AlFCl(CH₃). It's on the prepared surface, which can rebuild to a lower form.", "r²SCAN+rVV10": -0.78, "HSE06-D3(BJ)": -0.81, "rev-vdW-DF2": -0.79, "RPBE": -0.65, "ωB97M-V": -0.77}, {"member": "fluorinated α-Al₂O₃(0001), with 10.2 F per nm²", "note": "F* + AlCl₂(CH₃) → Cl* + AlFCl(CH₃). It's on the prepared surface, which can rebuild to a lower form. Its own record lists a doubt.", "r²SCAN+rVV10": -0.04, "HSE06-D3(BJ)": -0.09, "rev-vdW-DF2": -0.06, "RPBE": 0.02, "ωB97M-V": -0.07}, {"member": "fluorinated α-Al₂O₃(0001), with 15.3 F per nm²", "note": "F* + AlCl₂(CH₃) → Cl* + AlFCl(CH₃). The surface after is in the lowest form that was found with the ligand on that atom, and not the path's own. Its own record lists a doubt.", "r²SCAN+rVV10": 0.91, "rev-vdW-DF2": 0.84, "RPBE": 1.07, "HSE06-D3(BJ)": 0.78, "ωB97M-V": 0.83}, {"member": "fluorinated β-Ga₂O₃(010), with 11.6 F per nm²", "note": "F* + AlCl₂(CH₃) → Cl* + AlFCl(CH₃). It's on the prepared surface, which can rebuild to a lower form. Its own record lists a doubt.", "r²SCAN+rVV10": -0.63, "HSE06-D3(BJ)": -0.7, "rev-vdW-DF2": -0.64, "RPBE": -0.44, "ωB97M-V": -0.63}, {"member": "α-AlF₃(01-12) at its fivefold site", "note": "F* + AlCl₂(CH₃) → Cl* + AlFCl(CH₃). Once the gas had left, the ligand moved to another atom. A first search with the ligand held on the reacting atom put it 0.7 eV higher in r²SCAN+rVV10. Its own record lists a doubt.", "r²SCAN+rVV10": 0.11, "HSE06-D3(BJ)": 0.08, "rev-vdW-DF2": 0.09, "RPBE": 0.19, "ωB97M-V": 0.07}, {"member": "α-AlF₃(01-12) at its sixfold site", "note": "F* + AlCl₂(CH₃) → Cl* + AlFCl(CH₃). Its own record lists a doubt.", "r²SCAN+rVV10": 0.11, "HSE06-D3(BJ)": 0.08, "rev-vdW-DF2": 0.09, "RPBE": 0.19, "ωB97M-V": 0.07}, {"member": "α-AlF₃(01-12) with one added AlF₃ unit", "note": "F* + AlCl₂(CH₃) → Cl* + AlFCl(CH₃). Its own record lists a doubt.", "r²SCAN+rVV10": 0.07, "HSE06-D3(BJ)": 0.06, "rev-vdW-DF2": 0.06, "RPBE": 0.07, "ωB97M-V": 0.05}, {"member": "α-cristobalite SiO₂(101) with 4.9 F per nm²", "note": "F* + AlCl₂(CH₃) → Cl* + AlFCl(CH₃).", "r²SCAN+rVV10": 0.3, "CCSD(T) on a cluster": 0.29, "HSE06-D3(BJ)": 0.25, "rev-vdW-DF2": 0.22, "RPBE": 0.29, "ωB97M-V": 0.26}, {"member": "β-Si₃N₄(0001) with 6.0 F and 6.0 NH per nm²", "note": "F* + AlCl₂(CH₃) → Cl* + AlFCl(CH₃). Its own record lists a doubt.", "r²SCAN+rVV10": 0.42, "CCSD(T) on a cluster": 0.38, "HSE06-D3(BJ)": 0.31, "rev-vdW-DF2": 0.33, "RPBE": 0.47, "ωB97M-V": 0.37}, {"member": "β-ZrF₄(-111)", "note": "F* + AlCl₂(CH₃) → Cl* + AlFCl(CH₃). Its own record lists a doubt.", "r²SCAN+rVV10": 0.03, "HSE06-D3(BJ)": 0.03, "rev-vdW-DF2": 0.03, "RPBE": 0.12, "ωB97M-V": 0.06}, {"member": "β-ZrF₄(100)", "note": "F* + AlCl₂(CH₃) → Cl* + AlFCl(CH₃). Its own record lists a doubt.", "r²SCAN+rVV10": 0.01, "HSE06-D3(BJ)": 0.01, "rev-vdW-DF2": 0.02, "RPBE": 0.16, "ωB97M-V": 0.03}], "agreement": {"margin": 0.03, "all methods but RPBE and CCSD(T) on a cluster": {"on_each_member's_sign": {"agree": 22, "disagree": 1, "too_close_to_tell": 5}, "on_each_pair's_order": {"agree": 321, "disagree": 5, "too_close_to_tell": 52}}, "all methods": {"on_each_member's_sign": {"agree": 18, "disagree": 5, "too_close_to_tell": 5}, "on_each_pair's_order": {"agree": 302, "disagree": 18, "too_close_to_tell": 58}}, "HSE06-D3(BJ) against r²SCAN+rVV10": {"on_each_member's_sign": {"agree": 22, "disagree": 1, "too_close_to_tell": 5}, "on_each_pair's_order": {"agree": 332, "disagree": 2, "too_close_to_tell": 44}, "mean_difference": -0.0436, "mean_absolute_difference_as_percent_of_the_mean_size": 19.2, "mean_absolute_difference_in_changes_between_members_as_percent_of_their_mean_size": 12.2}, "rev-vdW-DF2 against r²SCAN+rVV10": {"on_each_member's_sign": {"agree": 24, "disagree": 0, "too_close_to_tell": 4}, "on_each_pair's_order": {"agree": 343, "disagree": 0, "too_close_to_tell": 35}, "mean_difference": -0.0189, "mean_absolute_difference_as_percent_of_the_mean_size": 13.8, "mean_absolute_difference_in_changes_between_members_as_percent_of_their_mean_size": 11.5}, "ωB97M-V against r²SCAN+rVV10": {"on_each_member's_sign": {"agree": 23, "disagree": 0, "too_close_to_tell": 5}, "on_each_pair's_order": {"agree": 339, "disagree": 0, "too_close_to_tell": 39}, "mean_difference": -0.0279, "mean_absolute_difference_as_percent_of_the_mean_size": 12.0, "mean_absolute_difference_in_changes_between_members_as_percent_of_their_mean_size": 7.9}, "RPBE against r²SCAN+rVV10": {"on_each_member's_sign": {"agree": 20, "disagree": 3, "too_close_to_tell": 5}, "on_each_pair's_order": {"agree": 321, "disagree": 10, "too_close_to_tell": 47}, "mean_difference": 0.12, "mean_absolute_difference_as_percent_of_the_mean_size": 46.2, "mean_absolute_difference_in_changes_between_members_as_percent_of_their_mean_size": 19.9}, "CCSD(T) on a cluster against r²SCAN+rVV10": {"on_each_member's_sign": {"agree": 3, "disagree": 0}, "on_each_pair's_order": {"agree": 2, "disagree": 0, "too_close_to_tell": 1}, "mean_difference": -0.0133, "mean_absolute_difference_as_percent_of_the_mean_size": 5.7, "mean_absolute_difference_in_changes_between_members_as_percent_of_their_mean_size": 41.7}}}]}